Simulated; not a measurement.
{"formula": "C6H6CdN10O2S", "space_group": "P-1", "property": "surface energy and band edges", "of": {"face": "(1 0 1)", "termination": "2 O (out of C2H2O2N), with S (out of NS) at 0.64 Å, N (out of NS) at 1.12 Å, N at 1.28 Å, HN2 at 1.49 Å, C2H2N (out of C2H2O2N) at 1.86 Å and CHN at 2.35 Å beneath it as cut"}, "method": {"name": "r²SCAN+rVV10 on a slab, with HSE06 for the band edges that are marked so", "program": "dft", "known_error": "In our tests on ten faces, ionisation energies were on average 0.4 eV off in HSE06 and 0.8 in r²SCAN, and up to 1.1 and 1.7 too low (MgO), and seven faces' affinities 0.3 and 0.4 eV off on average, and up to 0.9 and 1.2; the surface energy is untested."}, "notes": ["The band edges are the crystal's own, and leave out the face's states in the gap.", "Layers, chains or molecules can stay where the learned potential left them, with forces under the limit, so the outer atoms' moves are unsure.", "The cut isn't flat, but goes round some atoms.", "The cut breaks 1.9 Cd–N (2.31 Å) bonds per nm², for the two new faces together.", "The slab is bare and stoichiometric. A learned potential (PET-OMat) chose its cut and starting positions, from which r²SCAN+rVV10 relaxed it, with its middle held. A reconstruction may have been missed.", "The remaining notes are on the crystal's structure and ground state.", "r²SCAN makes azides too stable beside N₂. So an azide can seem stable though the real one would release energy by giving off N₂.", "The gap in r²SCAN+rVV10 is typically 20 to 30% too narrow, by our tests."], "caution": "Some of these results are doubtful; see the notes after them.", "structure": {"cell": {"a": 6.535, "b": 9.841, "c": 10.751, "alpha": 64.88, "beta": 81.98, "gamma": 89.3}, "sites": [["Cd", "2i", 0.2335, 0.0103, 0.072], ["C", "2i", 0.0056, 0.3831, 0.183], ["C", "2i", 0.0976, 0.8569, 0.7485], ["C", "2i", 0.1493, 0.3125, 0.1312], ["C", "2i", 0.2521, 0.6728, 0.3368], ["C", "2i", 0.2792, 0.602, 0.4721], ["C", "2i", 0.3145, 0.8514, 0.3954], ["O", "2i", 0.4197, 0.5442, 0.7347], ["O", "2i", 0.4885, 0.1783, 0.364], ["N", "2i", 0.0834, 0.1642, 0.1745], ["N", "2i", 0.0784, 0.1486, 0.8793], ["N", "2i", 0.1518, 0.7256, 0.7401], ["N", "2i", 0.1659, 0.1895, 0.7628], ["N", "2i", 0.2438, 0.2298, 0.6489], ["N", "2i", 0.2734, 0.8266, 0.2913], ["N", "2i", 0.3192, 0.7174, 0.5091], ["N", "2i", 0.324, 0.6388, 0.0059], ["N", "2i", 0.3795, 0.758, 0.9858], ["N", "2i", 0.4354, 0.8829, 0.9632], ["H", "2i", -0.0053, 0.4979, 0.1684], ["H", "2i", 0.1954, 0.959, 0.6989], ["H", "2i", 0.222, 0.6238, 0.2681], ["H", "2i", 0.2935, 0.3605, 0.0646], ["H", "2i", 0.2774, 0.4849, 0.5439], ["H", "2i", 0.3449, 0.959, 0.3952], ["S", "2i", 0.3772, 0.6971, 0.6623]], "relaxed_in": "r²SCAN+rVV10", "starting_structure": "a measured one from the Crystallography Open Database", "slab": {"atoms": 156, "thickness_A": 17.3, "surface_cell": {"a": 9.84, "b": 11.78, "gamma": 67.6}}}, "values": {"surface_energy_J_per_m2": 0.22, "ionisation_energy_eV": 6.74, "electron_affinity_eV": 3.45, "ionisation_energy_hse06_eV": 7.26, "electron_affinity_hse06_eV": 3.05, "gap_at_face_eV": 2.63, "filled_surface_states_above_valence_top_eV": 0.66, "tensile_surface_stress_averaged_over_directions_N_per_m": 0.0, "outer_atoms_move_out_from_slab_middle_A": {"O": {"least": -0.12, "greatest": 0.45}}}, "ground_state": {"method": "r²SCAN+rVV10", "program": "dft", "energy_above_hull_meV_per_atom": 405, "magnetic_order": "none"}, "notes_on_the_results": {"notes": ["Relaxing moves N atoms by up to 2.0 Å, so the values are of a face that has rearranged, and may no longer end as it was cut.", "Another cut of this face gives 0.24 J/m²."]}, "run_times": {"this_property": ["The learned potential PET-OMat, first guess at the structure, which DFT may not use (52 atoms): 32 s on 4 vCPUs (AMD EPYC).", "The learned potential PET-OMat, screening and relaxations of candidate slabs, 5 runs: from 13 s (at most 128 atoms) to 16 min (at most 200 atoms, 1 face) on 16 vCPUs, summing to 47 min.", "r²SCAN+rVV10 relaxation in a fixed cell, 10 runs (cell with vacuum): from 64 s (156 atoms, 4 k-points, 7 steps) to 9.3 min (156 atoms, 16 k-points, 18 steps) on 16 vCPUs, summing to 37 min.", "r²SCAN+rVV10 single point, 17 runs: from 10 s (52 atoms, 30 k-points) to 2.3 min (156 atoms, 30 k-points, cell with vacuum) on 16 vCPUs, summing to 13 min.", "r²SCAN+rVV10 single point with band energies, 6 runs: from 6 s (52 atoms, 12 k-points, bands at 1 k-point) to 3.8 min (260 atoms, 6 k-points, bands at 14 k-points, cell with vacuum) on 16 vCPUs (AMD EPYC), summing to 9.2 min.", "HSE06 single point with band energies (52 atoms, 12 k-points, bands at 2 k-points): 30 s on 32 vCPUs (AMD EPYC).", "HSE06 single point, 4 runs (cell with vacuum): from 64 s (104 atoms, 4 k-points) to 3.5 min (104 atoms, 6 k-points) on 16 vCPUs (AMD EPYC), summing to 8.9 min.", "Together these used 31 vCPU-hours.", "These runs were for 5 cuts of its faces together."]}}